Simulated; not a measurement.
{"film": "amorphous Ga₂O₃", "defect": "an oxygen vacancy", "method": "Plane-wave PAW DFT in VASP 6.6.1, with the potentials In_d, Ga_d_GW, Zn, O and H, at 450 eV, in a periodic amorphous cell of about 72 metal atoms, made self-consistent at the one k-point (¼, ¼, ¼). Each run begins with a rough one in PBEsol, which in a charged cell gives a BRMIX warning, as it starts from neutral atoms. Every run is a single point at a structure that r²SCAN relaxed in our DFT code, in a cell that a learned potential had quenched. A defect's structure is a minimum from a search about one site. It needn't be the lowest there, nor its charge the stable one. The cell has one defect for about 100 O, and a uniform background cancels any charge. Its O are matched to the perfect film's by the least movement, which also names any vacant site, and a distance from the defect is from the nearest of that site and its H. The O K edge is the absorption of X-rays by one O's 1s electron, in the dipole approximation, as the mean of three polarisations. The cell is made self-consistent, without spin, with a whole 1s electron or half of one taken from that O and from the cell, in the meta-GGA r²SCAN or LAK. With that density held, the empty levels are found at four special k-points. A line's energy is its level, plus the cost in total energy of the whole hole in the same functional, plus one constant for each method, which puts crystalline ZnO's highest peak at 537.6 eV, the median of seven published spectra, which span 1.1 eV. Lines are Gaussians, 1 eV wide at half height, and there are no vibrations or excitations of a second electron. Everything is for 528 to 548 eV. The edge is where the cross-section first reaches 0.25 Mb, the mean energy is weighted by it, and a peak is a maximum that stands out by 3% of the highest. An initial-state shift is the depth of r²SCAN's 1s level with no hole, less the mean in the perfect cell. For that, the levels of the half of the atoms that lie furthest from the defect are aligned with the perfect cell's. The O is the hydroxyl's, or at a vacancy the one within 4 Å whose level the vacancy changes most, up or down. It's compared with the O at the same site of the perfect film. A film's spectrum would be the mean over all its O. The initial-state shifts aren't corrected for the charged defect's periodic images or background. In, Ga and Zn count as bonded to O within 2.65, 2.35 and 2.5 Å, and to H within 2.45, 2.2 and 2.25, and H to O within 1.3.", "film's_making": "The film is modelled by 8 cubic, periodic and stoichiometric cells of 180 atoms, with no surface and no hydrogen of their own. A learned potential cooled each from a melt, at 10 K/ps from 1,900 to 700 K, at no pressure. r²SCAN relaxed the cells to zero pressure, though a cube keeps a shear stress of about 1 GPa, and aged them: it put a vacancy (neutral, and +2) or a proton at each O, or a hydride beside each metal atom, relaxed, undid that and relaxed again, and kept any form that was over 0.04 eV lower with no O–O or metal–metal bond. A wider search can still find lower ones. A sputtered or ALD film isn't made so, and its structure may differ.", "known_errors": "At three sites in r²SCAN with a whole hole, a 3×3×3 mesh in place of the four k-points changed the cross-section by 1% on average, and moved the edge and peaks by at most 0.1 eV, though a faint peak can come or go. No larger cell was tried, and no second code has repeated a spectrum.", "lab_check": "Six measured peaks of crystalline β-Ga₂O₃, In₂O₃ and Mg(OH)₂ were compared with our nearest ones. On the scale that we had fixed beforehand, from the highest peaks of ZnO and MgO, r²SCAN's with a whole hole were 1.0 eV off on average, or 30% of the peaks' spacing, which misses our bar of 15%. That matched different peaks of MgO, so after seeing the spectra we set the scale here on ZnO alone. On it the miss is 0.5 eV (15%) with a whole hole in either functional, which is no fresh test. Half a hole does as well on the oxides, but gives no separate first peak in the hydroxide. The heights weren't checked, and we found no measured spectrum of a film like these or of a defect.", "series": "O K edges: oxygen vacancies in amorphous Ga₂O₃", "cell": {"name": "cell 3, site 144, from a later search", "atoms_with_no_defect": "Ga72 O108", "side_Å": 12.74, "film's_density_g/cm³": 5.26}, "charge": "+2", "metals_about_the_vacant_site_in_the_perfect_film": "Ga3", "atoms_within_4_Å_of_the_defect_or_described_below,_by_their_numbers_in_this_cell,_xyz_in_Å": "the vacant site: 0.00 0.00 0.00; O 130: 0.22 1.42 0.18; Ga 57: -1.30 0.51 0.82; O 115: -0.41 -1.24 1.00; Ga 15: 1.88 0.75 0.33; Ga 20: -0.23 -2.15 -0.61; O 74: -1.20 -1.04 -1.83; O 149: 1.51 -1.65 -1.30; O 157: -2.90 0.06 -0.11; O 109: 2.43 -0.26 1.71; Ga 37: -1.05 0.54 -2.83; O 84: -2.03 2.29 0.87; O 145: 0.81 0.80 -3.00; O 112: 2.93 0.84 -1.18; O 81: -2.08 0.13 2.55; Ga 44: -0.41 3.20 0.79; O 93: -1.70 2.04 -2.00; Ga 27: -1.35 -1.61 2.68; Ga 42: 1.66 -0.86 -3.00; Ga 60: 1.83 -1.85 2.44; Ga 70: -3.10 -1.45 -1.31; O 158: 0.37 -1.14 3.48; O 120: 2.94 2.15 1.20; O 72: -2.28 -3.06 -0.69; Ga 23: -3.22 2.12 -0.64; O 113: 0.05 -3.96 0.00", "about_this_form": ["The film doesn't go back once this defect is undone, so its changes include a lasting rearrangement."], "O": "atom 130", "is": "the most changed O within 4 Å", "neighbours_(and_how_many_O_each_metal_has)": "Ga at 1.79 Å (4 O), Ga at 1.88 Å (5 O), Ga at 1.99 Å (5 O)", "from_the_defect_Å": 1.44, "in_the_perfect_film": "Ga at 1.82 Å (5 O), Ga at 1.90 Å (5 O), Ga at 1.95 Å (5 O)", "moved_from_there_Å": 1.34, "initial-state_shift_in_r²SCAN_eV": 0.28, "of_which_the_change_from_the_perfect_film_eV": 0.61, "absorption_in_the_perfect_film": {"cross-section_in_Mb_at_every_0.5_eV_from_528_eV": {"r²SCAN, whole hole": "0.00 0.00 0.00 0.00 0.00 0.00 0.01 0.06 0.16 0.31 0.47 0.71 0.91 0.99 0.92 0.88 0.91 0.84 0.70 0.60 0.53 0.51 0.49 0.52 0.73 0.85 0.74 0.61 0.55 0.50 0.48 0.47 0.49 0.53 0.51 0.45 0.42 0.42 0.40 0.38 0.37", "r²SCAN, half a hole": "0.00 0.00 0.00 0.00 0.00 0.00 0.02 0.06 0.14 0.28 0.46 0.62 0.76 0.85 0.86 0.97 1.09 1.00 0.84 0.72 0.65 0.57 0.51 0.62 0.85 0.97 0.92 0.82 0.71 0.62 0.56 0.54 0.61 0.65 0.62 0.56 0.52 0.50 0.48 0.46 0.47", "LAK, whole hole": "0.00 0.00 0.00 0.00 0.00 0.00 0.02 0.08 0.19 0.32 0.47 0.70 0.88 0.97 0.89 0.86 0.89 0.83 0.70 0.58 0.49 0.47 0.45 0.47 0.67 0.81 0.71 0.58 0.53 0.51 0.49 0.47 0.48 0.51 0.49 0.44 0.41 0.41 0.40 0.38 0.37"}, "peaks_in_eV_(and_Mb)": {"r²SCAN, whole hole": "534.5 (0.99), 540.4 (0.86), 544.6 (0.53)", "r²SCAN, half a hole": "536.0 (1.09), 540.5 (0.97), 544.5 (0.65)", "LAK, whole hole": "534.4 (0.97), 536.0 (0.89), 540.5 (0.81), 544.6 (0.51)"}, "edge_eV": {"r²SCAN, whole hole": 532.31, "r²SCAN, half a hole": 532.41, "LAK, whole hole": 532.23}, "mean_energy_eV": {"r²SCAN, whole hole": 539.22, "r²SCAN, half a hole": 539.62, "LAK, whole hole": 539.2}}, "absorption_with_the_defect": {"cross-section_in_Mb_at_every_0.5_eV_from_528_eV": {"r²SCAN, whole hole": "0.00 0.00 0.00 0.00 0.00 0.00 0.00 0.01 0.04 0.12 0.24 0.49 0.95 1.38 1.51 1.28 0.96 0.85 0.79 0.72 0.69 0.63 0.50 0.43 0.46 0.51 0.59 0.62 0.53 0.45 0.41 0.33 0.29 0.32 0.38 0.44 0.46 0.42 0.39 0.39 0.43", "r²SCAN, half a hole": "0.00 0.00 0.00 0.00 0.00 0.00 0.00 0.01 0.04 0.10 0.18 0.34 0.63 0.98 1.35 1.47 1.29 1.10 0.95 0.93 0.98 0.83 0.63 0.58 0.58 0.63 0.74 0.76 0.68 0.61 0.48 0.38 0.38 0.41 0.47 0.52 0.51 0.46 0.46 0.49 0.49", "LAK, whole hole": "0.00 0.00 0.00 0.00 0.00 0.00 0.00 0.01 0.06 0.13 0.26 0.51 0.98 1.36 1.46 1.24 0.94 0.81 0.74 0.69 0.67 0.60 0.46 0.40 0.43 0.48 0.55 0.60 0.53 0.44 0.39 0.33 0.28 0.30 0.37 0.44 0.47 0.42 0.39 0.39 0.42"}, "peaks_in_eV_(and_Mb)": {"r²SCAN, whole hole": "534.9 (1.52), 541.3 (0.63), 545.8 (0.46)", "r²SCAN, half a hole": "535.4 (1.48), 537.9 (0.98), 541.3 (0.77), 545.6 (0.53)", "LAK, whole hole": "534.9 (1.47), 541.4 (0.60), 545.9 (0.47)"}, "edge_eV": {"r²SCAN, whole hole": 533.03, "r²SCAN, half a hole": 533.26, "LAK, whole hole": 532.98}, "mean_energy_eV": {"r²SCAN, whole hole": 538.91, "r²SCAN, half a hole": 539.34, "LAK, whole hole": 538.89}}, "change_from_the_perfect_film_eV": {"edge": {"r²SCAN, whole hole": 0.72, "r²SCAN, half a hole": 0.84, "LAK, whole hole": 0.75}, "mean energy": {"r²SCAN, whole hole": -0.32, "r²SCAN, half a hole": -0.28, "LAK, whole hole": -0.31}}, "run_times": ["r²SCAN ground state, with core levels and field gradients, in VASP, 2 runs (179 to 180 atoms): 475 to 774 s each on 16 vCPUs (AMD EPYC, Intel Xeon).", "r²SCAN single point with a core hole, and its absorption at that density, in VASP, 2 runs (179 to 180 atoms): 1,503 to 2,920 s each on 16 vCPUs (AMD EPYC).", "r²SCAN single point with half a core hole, and its absorption at that density, in VASP, 2 runs (179 to 180 atoms): 2,212 to 3,505 s each on 16 vCPUs (AMD EPYC).", "LAK single point with a core hole, and its absorption at that density, in VASP, 2 runs (179 to 180 atoms): 2,039 to 2,549 s each on 16 vCPUs (AMD EPYC).", "LAK ground state, with core levels and field gradients, in VASP, 2 runs (179 to 180 atoms): 620 to 823 s each on 16 vCPUs (Intel Xeon)."]}